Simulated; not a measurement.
{"formula": "Sr2Cu4Ga3Sn", "space_group": "P-4m2", "property": "plasma frequency and Fermi velocity", "method": {"name": "r²SCAN", "program": "The DFT code and BoltzTraP2 26.3.1", "known_error": "In our tests on 28 metals, its plasma frequencies missed the measured ones by 13% in the median and were mostly too high, most of all in the magnets Fe and FeSn, at 1.7 and 2.6 times the measured."}, "notes": ["BoltzTraP2 interpolated the bands from 660 irreducible k-points. The sums over the Fermi surface are at 300 K, without spin–orbit coupling. The plasma frequency is Drude's, unscreened. All electrons are taken to have one mean free path λ, which isn't calculated. Correlations that make electrons heavier are left out."], "structure": {"cell": {"a": 4.346, "c": 10.336}, "sites": [["Sr", "2g", 0, 0.5, 0.2402], ["Cu", "1a", 0, 0, 0], ["Cu", "1b", 0.5, 0.5, 0], ["Cu", "2g", 0, 0.5, 0.6432], ["Ga", "1c", 0.5, 0.5, 0.5], ["Ga", "2g", 0, 0.5, 0.8876], ["Sn", "1d", 0, 0, 0.5]], "relaxed_in": "r²SCAN", "starting_structure": "a calculated one from the Alexandria database"}, "values": {"plasma_frequency_eV": 4.92, "rms_fermi_velocity_1e5_m_per_s": 6.56, "resistivity_times_mean_free_path_1e-16_ohm_m2": 14.3, "lowest_plasma_frequency_eV": 2.22, "highest_plasma_frequency_eV": 5.81, "resistivity_times_mean_free_path_along_best_axis_1e-16_ohm_m2": 10.3, "resistivity_times_mean_free_path_along_worst_axis_1e-16_ohm_m2": 62.1}, "ground_state": {"method": "r²SCAN", "program": "dft", "energy_above_hull_meV_per_atom": 80, "magnetic_order": "none"}, "notes_on_the_results": {"notes": ["The plasma frequency is 5.81 eV in the ab plane and 2.22 along c, with a root mean square of 4.92. On their own k-mesh, these sums have 0.42 states per eV and atom at the Fermi level.", "The resistivity times λ is 10.3 × 10⁻¹⁶ Ω m² in the ab plane and 62.1 along c, with a harmonic mean of 14.3."]}, "run_times": {"this_property": ["r²SCAN single point with band energies (10 atoms, 256 k-points, bands at 50 k-points): 35 s on 4 vCPUs (AMD EPYC).", "r²SCAN single point with band energies, 6 runs (10 atoms, 256 k-points): from 16 s (bands at 115 k-points) to 38 s (bands at 320 k-points) on 16 vCPUs (AMD EPYC), summing to 3.0 min.", "BoltzTraP2, band interpolation and Boltzmann transport, 4 runs (10 atoms, 7 bands): from 6 s (50 irreducible k-points) to 10 s (660 irreducible k-points) on 4 vCPUs (AMD EPYC), summing to 30 s.", "Together these used 52 vCPU-minutes."]}}